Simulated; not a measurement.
{"formula": "CsAcSnS3", "space_group": "P2_1/m", "property": "Mössbauer parameters", "of": {"nucleus": "119Sn"}, "method": {"name": "r²SCAN+rVV10", "program": "dft", "known_error": "In our tests its isomer shifts missed 27 measured ones by 0.12 mm/s on average, and its splittings were typically a quarter off, and too large for tin(II)."}, "notes": ["The parameters are for atoms at rest. Velocities are for the γ ray of 23.87 keV. The splitting has the sign of eQVzz, for the excited level's tabulated quadrupole moment Q of −132 mb (Stone, IAEA, INDC(NDS)-0833, 2021).", "The isomer shift is against CaSnO₃ or SnO₂, from the density at the nucleus by a straight line that is fitted to the measured shifts of 27 sites. How well it ranks similar crystals hasn't been tested.", "Spin–orbit coupling is left out, which can move the gradients at and beside Sn. In our tests it moved some heavy elements' by next to nothing, and Bi's in Bi₂Se₃ by over half.", "The remaining notes are on the crystal's structure and ground state.", "The gap in r²SCAN+rVV10 is typically 20 to 30% too narrow, by our tests."], "values": {"sites": {"Sn": {"isomer_shift_mm_per_s": 2.86, "quadrupole_splitting_mm_per_s": 1.2, "Vzz_1e21_V_per_m2": -14.4, "asymmetry": 0.04, "Vzz_axis": "at 34° to its shortest bond (to S)"}}}, "structure": {"cell": {"a": 8.878, "b": 4.257, "c": 11.741, "beta": 106.16}, "sites": [["Cs", "2e", 0.2435, 0.25, 0.2142], ["Ac", "2e", 0.8397, 0.25, 0.352], ["Sn", "2e", 0.3635, 0.25, 0.9349], ["S", "2e", 0.4077, 0.25, 0.7331], ["S", "2e", 0.8264, 0.25, 0.0923], ["S", "2e", 0.9215, 0.25, 0.6127]], "relaxed_in": "r²SCAN+rVV10", "starting_structure": "a calculated one from the Alexandria database"}, "ground_state": {"method": "r²SCAN+rVV10", "program": "dft", "energy_above_hull_meV_per_atom": 60, "magnetic_order": "none"}, "notes_on_the_results": {"notes": ["By Löwdin's projections, Sn's valence shell holds 1.60 s and 1.93 p electrons, of which the p orbital along the axis of Vzz holds 0.73 electrons, and the two across it 0.60 each on average. These counts move charge from anions to cations, so they compare only between sites with like neighbours, and to about 0.03 electron. In our tests an imbalance of under 0.2 electron followed the gradient poorly. In a few test crystals an s electron was worth about +3.6 mm/s of shift, and a p electron −0.4."]}, "run_times": {"this_property": ["r²SCAN+rVV10 single point with electric field gradients (12 atoms, 100 k-points): 13 s on 16 vCPUs (Intel Xeon).", "r²SCAN+rVV10 single point (12 atoms, 100 k-points): 29 s on 16 vCPUs (Intel Xeon).", "Together these used 11 vCPU-minutes."]}}